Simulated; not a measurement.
{"formula": "CaVO2", "space_group": "R-3m", "property": "magnetocrystalline anisotropy and orbital moments", "method": {"name": "r²SCAN with spin–orbit coupling, in the projected form, by second variation", "program": "dft", "known_error": "On insulators with first-row d³ or high-spin d⁵ ions in our tests, it missed the measured anisotropy by up to 0.35 meV per magnetic atom. On eight of those in the DFT code, second variation missed by up to 0.13 meV, which was half of that crystal's measured value, and gave the wrong sign for one with a tiny anisotropy. r²SCAN has no unique form for spins that can tilt. On 60 random magnets with small cells, in the DFT code but with older PAW data and coarser k-meshes, the spin–orbit part in its multicollinear form, which we trust less, differed from the projected form's by a median of 21%, and had the other sign for 6. In the projected form, second variation came within 10% of self-consistent runs for 56 of the 58 of those that had both."}, "notes": ["These values belong to the calculated collinear order, which may well not be the real one, and another order would have others.", "Spin–orbit coupling is added to the collinear state by second variation. In r²SCAN the spin moments within atomic spheres are V ±2.15 μB. This calculation leaves out the U, so its moments and gap differ from the ground state's. Without spin–orbit coupling, and on a rough k-mesh, the gap is about 2.0 eV.", "The anisotropy is for 0 K, and includes the dipolar energy. We haven't tested the orbital moments against measurements.", "The remaining notes are on the crystal's structure and ground state.", "In our tests on oxides, the gap in r²SCAN with a U missed measured ones by 0.5 eV on average, and was about as often too wide as too narrow.", "r²SCAN+U can choose the wrong magnetic order, or give one to a crystal that really has none."], "caution": "Some of these results are doubtful; see the notes after them.", "values": {"anisotropy_constant_MJ_per_m3": 0.11, "anisotropy_energy_meV_per_magnetic_atom": 0.033, "easy_axis": "[−0.11 0.07 1]", "hard_axis": "[1 0 0.01]", "direction_is_clear_of_the_known_error": false, "orbital_moments_μB": {"spins along [−0.11 0.07 1]": {"V": -0.025}, "spins along [0.50 1 0]": {"V": -0.022}}}, "structure": {"cell": {"a": 3.23, "c": 15.419}, "sites": [["Ca", "3a", 0, 0, 0], ["V", "3b", 0, 0, 0.5], ["O", "6c", 0, 0, 0.2422]], "relaxed_in": "r²SCAN+U (U = 1 eV on V)", "starting_structure": "a calculated one from the Open Quantum Materials Database"}, "ground_state": {"method": "r²SCAN+U", "program": "dft", "energy_above_hull_meV_per_atom": 26, "magnetic_order": "antiferromagnetic"}, "notes_on_the_results": {"notes": ["In the calculated order, spins are opposed in 2/3 of the V–V pairs at 3.23 Å. The real crystal's pattern can be another.", "The easiest direction comes out as [−0.11 0.07 1]. Spins along [0.50 1 0] cost 0.0331 meV per magnetic atom more, and along [1 0 0.01], the hardest, 0.0599. The barrier between the first two is K = 0.114 MJ/m³. K is less than semilocal functionals usually miss by in an insulator, so which direction is easier isn't settled. The order has less symmetry than the crystal, and this is for the domain whose spins are reversed by the shortest step along [211] and kept by that along [1 −1 −1].", "In meV per magnetic atom, the energy along [0.50 1 0] less that along [−0.11 0.07 1] is made of +0.0318 from spin–orbit coupling in second variation and +0.0014 from the dipolar fields between the atoms (without a sample's shape). Half the change in each element's spin–orbit energy is Ca −0.0001, V +0.0321, O −0.0001. That splits what two elements cause together equally between them, and would add up to the first part if second order were exact.", "Orbital moments are means over a site's atoms, projected on orthogonalised (Löwdin) atomic orbitals, in second variation, and positive where parallel to the atom's spin.", "The dipolar part is summed over the spin density of the run without spin–orbit coupling. It leaves out each atom's field on itself, taking an atom to be all the points that lie nearest to it. With touching spheres as the atoms, it would be +0.0062 meV per magnetic atom, in place of +0.0014.", "In its projected form, r²SCAN sees the spin density only along the direction that is being tested, so a tilt of the spins away from that direction has no exchange field.", "The finest k-mesh has 384 points, with a smearing of 0.05 eV. The directions are compared by their free energies at that smearing. The PAW data and the cutoff, of 594 eV, are the defaults of the DFT code.", "The remaining notes are on the crystal's structure and ground state.", "The lowest calculated mixture of competing phases rests on the fitted energy of V, with which that metal's compounds are usually off by 0.1 eV for each of its atoms, and seldom by over 0.3. Alloys and other metal-rich compounds of V are left out in r²SCAN+U, and one of them might lower the mixture.", "In rougher runs, whose k-points may differ, another magnetic order has nearly the lowest one's energy, and a gap in r²SCAN+U that is about 0.3 eV narrower.", "A non-collinear magnetic order, of which none was calculated, is likely to be lower.", "In its magnetic order, a distortion strains the crystal by up to 0.4% and shifts atoms by up to 0.03 Å, which is averaged out in the structure that is given."]}, "run_times": {"this_property": ["r²SCAN single point (16 atoms, 48 k-points, spin-polarised): 18 s on 4 vCPUs (Intel Xeon).", "NumPy and SciPy, dipolar sum over the spin density: 7 s on 4 vCPUs (Intel Xeon).", "r²SCAN single point with force-theorem magnetic anisotropy, continued from the converged state, 2 runs (16 atoms, 48 k-points, spin-polarised): 75 s and 5.5 min (384-point k-mesh for the non-self-consistent bands) on 4 vCPUs (Intel Xeon).", "Together these used 29 vCPU-minutes."]}}